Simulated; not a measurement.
{"formula": "HfCo2Au", "space_group": "P4/mmm", "property": "electric field gradients and quadrupole couplings", "method": {"name": "r²SCAN", "program": "dft", "known_error": "These runs use the DFT code's usual PAW data, as the ground state did."}, "notes": ["The gradients are for atoms at rest. Vzz is the tensor's principal value of largest size. A coupling is the size of eQVzz/h, for the isotope's tabulated quadrupole moment Q (Stone, IAEA, INDC(NDS)-0833, 2021).", "Spin–orbit coupling is left out, which can move the gradients at and beside Hf and Au. In our tests it moved some heavy elements' by next to nothing, and Bi's in Bi₂Se₃ by over half.", "The gradients are those of the magnetic state, whose order, uneven filling of the orbitals or slight distortion can give a site a gradient or an asymmetry that the structure's symmetry forbids. Where it makes a site's atoms differ, the largest is given. An NQR line leaves out the hyperfine field of that order, which would split it.", "The remaining notes are on the crystal's structure and ground state.", "r²SCAN puts the magnetic metals Cr, Fe and Co too low in energy beside many of their compounds, so one that has been made can seem unstable, most of all where that element is among its competing phases.", "r²SCAN can give a metal moments that are too large, or that the real one lacks, and can choose the wrong order."], "caution": "Some of these results are doubtful; see the notes after them.", "structure": {"cell": {"a": 3.963, "c": 3.606}, "sites": [["Hf", "1a", 0, 0, 0], ["Co", "2e", 0, 0.5, 0.5], ["Au", "1c", 0.5, 0.5, 0]], "relaxed_in": "r²SCAN", "starting_structure": "a calculated one from the Alexandria database"}, "values": {"sites": {"Hf": {"Vzz_1e21_V_per_m2": 0.8, "asymmetry": 0.0, "isotope": "177Hf", "quadrupole_coupling_size_MHz": 65.0, "highest_NQR_line_MHz": 13.9}, "Co": {"Vzz_1e21_V_per_m2": -0.98, "asymmetry": 0.27, "isotope": "59Co", "quadrupole_coupling_size_MHz": 9.95, "highest_NQR_line_MHz": 2.12}, "Au": {"Vzz_1e21_V_per_m2": 0.37, "asymmetry": 0.0, "Vzz_axis": "along c", "isotope": "197Au", "quadrupole_coupling_size_MHz": 4.88, "highest_NQR_line_MHz": 2.44}}}, "ground_state": {"method": "r²SCAN", "program": "dft", "energy_above_hull_meV_per_atom": 154, "magnetic_order": "ferromagnetic"}, "notes_on_the_results": {"notes": ["By Löwdin's projections in the DFT code, Au's d orbitals hold 9.48 electrons, and dxy + dx²−y² − (dxz + dyz)/2 − dz² is −0.04, with z along the axis of Vzz. These counts move charge from anions to cations, so they compare only between sites with like neighbours, and to about 0.03 electron. A positive imbalance makes Vzz more positive, but uneven p orbitals, which aren't counted, often outweigh it.", "The gradient at Au is less sure than the known error says. Those of linear gold(I) were 11 to 38% too small, and those of square-planar gold(III) up to 1.9 mm/s off, most of all where the measured one is near zero.", "At Hf and Co, a coarser mesh of k-points may change the gradient by up to a quarter, or by 0.04 × 10²¹ V/m² where it is small."]}, "run_times": {"this_property": ["r²SCAN single point with electric field gradients (4 atoms, 17,248 k-points, spin-polarised): 81 s on 16 vCPUs (Intel Xeon).", "r²SCAN single point with electric field gradients on a coarser k-mesh as a check (4 atoms, 6,750 k-points, spin-polarised): 83 s on 4 vCPUs (Intel Xeon).", "r²SCAN single point (4 atoms, 3,888 k-points, spin-polarised): 98 s on 4 vCPUs (AMD EPYC).", "Together these used 34 vCPU-minutes."]}}